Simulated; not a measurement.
{"formula": "Ca2(O2)Cl2", "space_group": "C2/m", "property": "relaxed structure and formation energy", "method": {"name": "r²SCAN+rVV10", "program": "dft", "known_error": "On layered crystals in our tests, it missed measured formation enthalpies by 0.08 eV per atom and volumes by 1.9% on average. Its competing phases and elements may have used any of our builds. Put on one zero, their energies agreed within 0.13 meV per atom in nine of ten, but about one magnetic run in fifty ended in another state."}, "notes": ["A learned potential took the relaxation's first steps, and DFT finished it. No distortion of lower symmetry was looked for, except any that an order of spins or orbitals brings, so the crystal may be unstable against one.", "The hull is built from a list of measured and predicted phases of these elements, in the same method. Most of those were relaxed by a learned potential and then loosely by DFT, which in a few left the potential's cell as it was.", "The formation energy is relative to fcc Ca, O₂ molecules and Cl₂ molecules.", "The gap in r²SCAN+rVV10 is typically 20 to 30% too narrow, by our tests."], "caution": "Some of these results are doubtful; see the notes after them.", "structure": {"cell": {"a": 6.17, "b": 4.381, "c": 8.547, "beta": 93.36}, "sites": [["Ca", "4i", 0.2032, 0, 0.8323], ["O", "4g", 0, 0.3297, 0], ["Cl", "4i", 0.196, 0, 0.3327]], "relaxed_in": "r²SCAN+rVV10", "before_relaxation": {"source": "a calculated one from the Alexandria database", "space_group": "C2/m", "cell": {"a": 6.285, "b": 4.38, "c": 9.39, "beta": 94.24}, "sites": [["Ca", "4i", 0.2015, 0, 0.8431], ["O", "4g", 0, 0.3278, 0], ["Cl", "4i", 0.1944, 0, 0.3105]]}}, "values": {"formation_energy_eV_per_atom": -2.493, "energy_above_hull_meV_per_atom": 41, "cohesive_energy_eV_per_atom": 4.62, "band_gap_eV": 3.44, "gap_is_direct": false, "least_direct_gap_eV": 3.69, "density_g_per_cm3": 2.64, "volume_Å3_per_atom": 19.22, "magnetic_order": "none", "dimensions_of_bonding": 2, "is_polar": false, "nearest_neighbours_Å": {"O–O": 1.49, "Ca–O": 2.38, "Ca–Cl": 2.7}, "neighbours": {"Ca": "4 O (2 at 2.38 and 2 at 2.43 Å) and 3 Cl (2 at 2.70 and 1 at 2.77 Å)", "O": "1 O at 1.49 Å and 4 Ca (2 at 2.38 and 2 at 2.43 Å)", "Cl": "3 Ca (2 at 2.70 and 1 at 2.77 Å)"}, "shortest_distances_of_other_pairs_Å": {"Ca–Ca": 3.63}, "lowest_mixture_of_other_formulas": [{"formula": "Ca4OCl6", "space_group": "P6_3mc", "share_of_atoms": 0.611, "formation_energy_eV_per_atom": -2.926, "structure_is_from": "the Materials Project"}, {"formula": "CaO2", "space_group": "C2/c", "share_of_atoms": 0.333, "formation_energy_eV_per_atom": -2.227, "structure_is_from": "OQMD"}, {"formula": "O2", "space_group": "C2/m", "share_of_atoms": 0.056, "formation_energy_eV_per_atom": -0.068, "structure_is_from": "the Materials Project"}], "energy_above_that_mixture_meV_per_atom": 41}, "notes_on_the_results": {"notes": ["Through its 4 O and 3 Cl, Ca shares edges with 8 Ca, and corners with 2 Ca.", "The strongest bonds, judged by their lengths, form layers, and the shortest contact between those is Cl–Cl at 3.63 Å.", "Learned potentials relaxed some other structures of this formula and put them higher, and DFT didn't calculate them, so one may still be lower.", "No moments survive from a start with parallel spins.", "The band gap is indirect, from the zone-boundary point k = (1, 0, 0) to a point near k = (0, 0.52, 0). The least direct gap lies at a point near k = (0, 0.52, 0.5). Here k is in the reciprocal axes of the conventional cell."]}, "run_times": {"relaxation_and_ground_state": ["The learned potential PET-MAD, first guess at the structure, which DFT may not use (6 atoms): 17 s on 4 vCPUs (AMD EPYC).", "r²SCAN+rVV10 single point (6 atoms, 72 k-points, spin-polarised): 17 s on 4 vCPUs (Intel Xeon).", "r²SCAN+rVV10 relaxation, 2 runs (6 atoms): 9 s (96 k-points, 2 steps) and 28 s (72 k-points, 8 steps) on 4 vCPUs (Intel Xeon).", "r²SCAN+rVV10 relaxation (6 atoms, 336 k-points, 2 steps): 9 s on 16 vCPUs (Intel Xeon).", "r²SCAN+rVV10 single point with band energies, 3 runs (6 atoms, 96 k-points): from 7 s (bands at 15 k-points) to 16 s (bands at 165 k-points) on 4 vCPUs (Intel Xeon), summing to 33 s.", "Together these used 9.3 vCPU-minutes."]}}